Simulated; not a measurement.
{"formula": "Nb2Si2O8(SO4)", "space_group": "Cc", "property": "orbital make-up of the electronic states", "method": {"name": "r²SCAN, with Löwdin's projections of the states", "program": "our DFT code", "known_error": "In our tests on 61 crystals, our DFT code and VASP agreed within 0.05 eV on a centre and 1 point on a share nine times in ten, but another choice of orbitals often changes a share by 10 to 60% of itself, and typically moves a centre by 0.1 eV, or by 0.3 for an early metal's d and 0.7 for a metal's p."}, "notes": ["Our DFT code projects the states on free atoms' orbitals, made orthogonal by Löwdin's method, and our own script averages over energy, so counts and shares are approximate.", "A shell's centre is the mean energy of the middle 80% of its filled states, over all its element's atoms, and its marks are the means around their 10% and 90% points. Its count includes its share of the bonds, so a formally empty shell has one too.", "What a shell has below the lowest energy that is counted, as in the 2s bands of N, O and F, is left out, so its count can be short.", "Energies are from the valence-band top, and states are counted down to −12 eV. A shell may have gaps between its marks, so its centre is a mean and needn't be a level. Weight in a distant band can pull a mark far out, and the centre too.", "The shares of the highest filled and the lowest empty state are means over any states that are degenerate with them. Those within 0.3 eV can differ, since a flatter band nearby can outweigh that state.", "The rest of the states lies in shells that aren't named, such as most elements' outer s, or in no orbital, as between the atoms. Most metals' empty p shells aren't projected on, so their neighbours' counts and shares take in part of that weight.", "The remaining notes are on the crystal's structure and ground state.", "In a wide-gap oxide of Ti, V, Nb, Ta, Mo or W, the gap in r²SCAN is typically 0 to 15% below the measured edge of absorption, by our tests."], "values": {"filled_shells": {"Nb 4d": {"electrons_per_atom": 2.5, "centre_eV": -4.11, "lower_mark_eV": -7.4, "upper_mark_eV": -1.9}, "Si 3p": {"electrons_per_atom": 0.8, "centre_eV": -4.07, "lower_mark_eV": -5.7, "upper_mark_eV": -1.6}, "S 3p": {"electrons_per_atom": 1.2, "centre_eV": -6.99, "lower_mark_eV": -7.9, "upper_mark_eV": -3.5}, "O 2p": {"electrons_per_atom": 4.9, "centre_eV": -2.84, "lower_mark_eV": -6.5, "upper_mark_eV": -0.7}}, "shares_within_0.3_eV_of_the_valence_band_top_percent": {"O 2p": 98, "Nb 4d": 1, "the rest": 1}, "shares_within_0.3_eV_of_the_conduction_band_bottom_percent": {"Nb 4d": 69, "O 2p": 20, "Si 3p": 4, "S 3p": 1, "the rest": 6}, "shares_of_the_highest_filled_state_percent": {"O 2p": 98, "the rest": 1}, "shares_of_the_lowest_empty_state_percent": {"Nb 4d": 69, "O 2p": 18, "Si 3p": 5, "S 3p": 2, "the rest": 6}}, "structure": {"cell": {"a": 15.338, "b": 8.8, "c": 9.1, "beta": 125.23}, "sites": [["Nb", "4a", 0, 0.233, 0], ["Nb", "4a", 0.2248, 0.2521, 0.6648], ["Si", "4a", 0.1117, 0.0326, 0.8315], ["Si", "4a", 0.2487, 0.3897, 0.3346], ["S", "4a", 0.4676, 0.1054, 0.8338], ["O", "4a", 0.0338, 0.1399, 0.8559], ["O", "4a", 0.031, 0.0678, 0.1514], ["O", "4a", 0.0646, 0.3324, 0.4955], ["O", "4a", 0.1374, 0.3239, 0.1627], ["O", "4a", 0.1803, 0.0788, 0.5012], ["O", "4a", 0.1839, 0.1389, 0.7979], ["O", "4a", 0.2534, 0.3614, 0.5148], ["O", "4a", 0.2533, 0.4292, 0.8053], ["O", "4a", 0.3495, 0.3054, 0.3564], ["O", "4a", 0.3775, 0.18, 0.8263], ["O", "4a", 0.4591, 0.0585, 0.3513], ["O", "4a", 0.4604, 0.1354, 0.6701]], "relaxed_in": "r²SCAN", "starting_structure": "a calculated one from the Materials Project"}, "ground_state": {"method": "r²SCAN", "program": "our DFT code", "energy_above_hull_meV_per_atom": 0, "magnetic_order": "none"}, "run_times": {"this_property": ["Our DFT code, r²SCAN single point with density of states (34 atoms, 4×4×4 k-mesh, 8×8×8 k-mesh for the density of states): 2.9 min on 16 vCPUs (AMD EPYC)."]}}